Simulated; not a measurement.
{"material": "amorphous Sb₃₉Ge₂₂Te₃₉", "nominal_atomic_percent": {"Ge": 22.0, "Sb": 39.0, "Te": 39.0}, "how_its_cells_were_made": "A learned potential (a NEP) cooled 6 melts of about 100 atoms (starting temperature 1200 K) at 0.7 to 6.3 K/ps, under 0.3 GPa, and another, PET-MAD, annealed them. VASP, in r²SCAN+rVV10 without spin, then relaxed each glass's atoms and volume at 0 K. The melts were cooled under a load, which was chosen to bring six trial glasses near their measured densities. So fast a quench leaves more disorder than a real glass has, and the composition may really crystallise or unmix.", "cells": 6, "density": {"method": "The volume that VASP's r²SCAN+rVV10 gave after the learned potential's quench.", "known_error": "It was about 4% under the measured density in 32 chalcogenide glasses and films.", "g_per_cm3": 5.83}, "thermal_conductivity": {"method": "Calculated by the harmonic theory of Allen and Feldman, in r²SCAN+rVV10 without spin, by our plane-wave PAW DFT code. That relaxed each cell's atoms again at its volume, to 0.003 eV/Å, and found its force constants by perturbation theory, at 300 eV and Γ. They were interpolated to 4×4×4 wavevectors. The long-ranged forces of the Born charges are left out in every cell, where the filled and empty levels at that k-point, which may be a defect's, lie within 0.5 eV, and the levels there are smeared by 0.05 eV. A mode's diffusivity sums its couplings to the others by the heat flux, and we gave that sum's delta function a Gaussian's standard deviation of 0.29 to 0.31 meV, which is four spacings of the lower half of the modes. The modes have Bose–Einstein statistics, and the structure is frozen at every temperature. Anharmonicity, the long free paths of sound waves, any electrons' heat and a film's interfaces are left out.", "known_error": "It usually reads low, and it failed its check on changes. For about 35 chalcogenide glasses and films at room temperature, it gave a median of about 0.75 of the measured value, and 0.6 to 1.15 for eight in ten. Most bulk selenides read about 0.7, as did Ge₂Sb₂Te₅, the best-measured film, while one laboratory's films and two Te-rich glasses mostly read high. It followed the changes among bulk Ge–Ga–Se glasses, but among like tellurides it did worse than assuming none. Other temperatures are unchecked, and many such glasses soften or crystallise below 600 K.", "numerical_tests": "In tests on about ten chalcogenide cells, another k-point moved the value at 300 K by up to 4%, and the recommended 500 eV by about 1% at most. Leaving out the Born charges' forces lowered it by 2 to 6%. VASP's force constants, with our own sum, gave 7% more in one cell. Twice the atoms moved GeSe₂'s by −1 ± 3%.", "cautions": ["Some of these results are doubtful; see the notes after them."], "at_300_k_w_per_m_k": 0.157, "its_standard_error_over_the_cells": 0.006, "by_cell_at_300_k_w_per_m_k": {"1": 0.181, "2": 0.16, "3": 0.159, "4": 0.152, "5": 0.159, "6": 0.134}, "thermal_diffusivity_at_300_k_mm2_per_s": 0.126, "by_temperature_w_per_m_k": {"100 K": 0.148, "150 K": 0.154, "200 K": 0.156, "250 K": 0.157, "300 K": 0.157, "400 K": 0.158, "500 K": 0.158, "600 K": 0.158}, "notes_on_the_results": {"cautions": ["In cell 2, some interpolated modes away from Γ are imaginary, and are left out."]}}, "minimum_thermal_conductivity": {"method": "Cahill and Pohl's formula, for comparison, with the speeds of sound from Voigt's averages of VASP's r²SCAN+rVV10 elastic constants. For those a learned potential proposed how the ions follow a strain.", "known_error": "It reads high. For about 35 chalcogenides, the value at 300 K was a median 1.3 times the measured one, and 1.1 to 2.1 for eight in ten. Such cells' Young's moduli average about 14% under the measured ones, so the speeds are probably a little low.", "longitudinal_and_transverse_speeds_km_per_s": [2.5, 1.36], "at_300_k_w_per_m_k": 0.28, "at_high_temperature_w_per_m_k": 0.29}, "thermodynamics": {"method": "Our harmonic sums over the same r²SCAN+rVV10 modes of our DFT code, at constant volume.", "known_error": "They weren't checked against measurements. They leave out anharmonicity, expansion, the glass transition and the configurational entropy.", "heat_capacity_j_per_g_k": {"100 K": 0.178, "150 K": 0.199, "200 K": 0.208, "250 K": 0.212, "300 K": 0.214, "400 K": 0.217, "500 K": 0.218, "600 K": 0.219}, "vibrational_entropy_at_300_k_j_per_k_and_mole_of_atoms": 47.3, "zero_point_energy_mev_per_atom": 19.4}, "vibrations": {"method": "Our sums over the same harmonic r²SCAN+rVV10 modes and Allen–Feldman diffusivities of our DFT code, with the cells pooled. A participation ratio is 1 where all atoms share a mode's energy equally.", "known_error": "They weren't checked against measurements. In four cells of various glasses, VASP's wavenumbers agreed within about 5 cm⁻¹ (root mean square). So small a cell describes the lowest band poorly, and overstates a localised mode's participation ratio.", "columns": ["per cent of the modes", "their mean diffusivity in mm²/s", "per cent of the conductivity at 300 K", "their mean participation ratio at Γ"], "by_wavenumber_per_cm": {"0 to 20": [2.6, 0.533, 11.1, 0.35], "20 to 40": [10.9, 0.296, 26.3, 0.49], "40 to 60": [15.9, 0.211, 27.2, 0.5], "60 to 80": [15.3, 0.149, 18.5, 0.47], "80 to 100": [8.8, 0.086, 6.1, 0.3], "100 to 120": [5.8, 0.046, 2.2, 0.18], "120 to 140": [8.5, 0.047, 3.2, 0.21], "140 to 160": [12.5, 0.038, 3.7, 0.22], "160 to 180": [8.6, 0.02, 1.4, 0.14], "180 to 200": [4.0, 0.007, 0.2, 0.05], "200 to 220": [4.1, 0.005, 0.1, 0.04], "220 to 240": [1.8, 0.003, 0.0, 0.03], "240 to 260": [1.0, 0.001, 0.0, 0.03], "260 to 280": [0.2, 0.0, 0.0, 0.03], "280 to 300": [0.1, 0.0, 0.0, 0.02]}}, "notes_on_the_results": {"remarks": ["3 of the 6 melts showed Bragg peaks at first, and ended amorphous only when cooled again, faster."]}, "run_times": ["r²SCAN+rVV10 relaxation, perturbation theory and Allen–Feldman sums in our DFT code, 6 runs (98 to 102 atoms): 967 to 3,525 s each on 16 vCPUs (AMD EPYC)."]}